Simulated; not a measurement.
{"formula": "RbAmO2", "space_group": "R-3m", "property": "magnetic ground state among collinear orders", "method": {"name": "r²SCAN", "program": "dft", "known_error": "On compounds of Ce, Yb and the actinides in our tests, it told rightly whether a magnet has a net moment or is an antiferromagnet in 29 of 41, and gave moments to 30 of 43 that have no magnetic order."}, "notes": ["The moments are spins alone, and a site's is that within a sphere whose radius is about 0.4 of its atom's shortest bond.", "The values with spin–orbit coupling rest on a further run, with no atom moved and the spins started along c. All the others leave it out.", "Nearly all the compounds of Am from which the hull is built are copies of like elements' compounds, so a missing competing phase is likelier than usual.", "A partly filled 5f shell has several states in r²SCAN, and a calculation can end in one that is up to 0.1 eV per atom above the lowest, with another gap and another ranking of the magnetic orders. In our tests against measurement, r²SCAN bound trivalent americium too weakly, by about 0.8 eV for each Am atom, and tetravalent by 0.4. So it can make americium divalent where it really isn't.", "The moments on americium are the spins alone, without the orbital moment. In trivalent americium, the usual kind, the orbital moment cancels the spin, so americium may really have no moment.", "r²SCAN puts the filled 5f levels of americium too high and the empty ones too low, so the real gap may be much wider than r²SCAN's, as it was by 1.5 to 2 eV in our tests of three dioxides."], "caution": "Some of these results are doubtful; see the notes after them.", "values": {"magnetic_order": "ferromagnetic", "kind_of_order_is_decided_in_this_method": false, "net_moment_μB_per_formula_unit": 6.0, "magnetisation_T": 0.95, "site_moments_μB": {"Am": 5.47, "O": -0.06}, "with_spin_orbit": {"sizes_of_spin_moments_μB": {"Am": 5.27}, "net_spin_moment_μB_per_formula_unit": 5.83}, "without_it_on_the_same_k_points": {"sizes_of_spin_moments_μB": {"Am": 5.47}, "net_spin_moment_μB_per_formula_unit": 6.0}, "list_of_orders": [{"order": "parallel spins", "energy_meV_per_magnetic_atom": 0}, {"order": "spins opposed in none of the Am–Am pairs at 3.63 Å, none at 6.29 Å and all at 6.79 Å", "energy_meV_per_magnetic_atom": 0.2}, {"order": "spins opposed in 1/3 of the Am–Am pairs at 3.63 Å, 2/3 at 6.29 Å and 1/6 at 6.79 Å", "energy_meV_per_magnetic_atom": 4.9}, {"order": "spins opposed in 2/3 of the Am–Am pairs at 3.63 Å, 1/3 at 6.29 Å and 1/3 at 6.79 Å", "energy_meV_per_magnetic_atom": 11.5}]}, "structure": {"cell": {"a": 3.631, "c": 19.381}, "sites": [["Rb", "3a", 0, 0, 0], ["Am", "3b", 0, 0, 0.5], ["O", "6c", 0, 0, 0.2258]], "relaxed_in": "r²SCAN", "starting_structure": "a guess, made by putting other elements into another crystal's structure, with its cell estimated from like compounds, by learned potentials and a fit to DFT's volumes"}, "ground_state": {"method": "r²SCAN", "program": "dft", "energy_above_hull_meV_per_atom": 0}, "notes_on_the_results": {"notes": ["By their coarse meshes of k-points, the list's energies can be several meV off.", "The magnetic order is undecided, since the lowest states are too close to rank with confidence. One of them has opposed spins and no net moment, and the values are for another.", "This is the lowest state found from seven collinear starts. The list's distances and energies, per Am, are from rougher runs with fewer k-points, on the structure relaxed from parallel spins. With the full k-points, and relaxed only where that promised a gain, the best other state lies 0.3 meV per Am higher. The list leaves out further states, from +11.5 up."]}}